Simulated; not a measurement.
{"property": "core-level binding energies and their shifts (XPS)", "surface": "bare MgO(100)", "species": "CF2 (difluorocarbene), after a reaction on the surface. It is split into CO (with O from the slab, bonded to the surface's Mg) and 2 × F (bonded to the surface's Mg). Within the adsorbate 2 C–F bonds opened. Within the slab 5 Mg–O bonds opened.", "structure_from": "r²SCAN+rVV10 in our DFT code relaxed it, after a search with a learned potential. That search was for the whole adsorbate and met this product on the way, so other products may lie lower, and the barrier to it wasn't calculated. In that functional it lies at -3.83 eV from the clean slab and the free adsorbate.", "series": ["Core levels of the products of the adsorption of CF2 on bare oxides, changing the oxide"], "slab": "The slab was cut from the bulk crystal, with 3 planes, of which the lowest is held. Its back is bare and relaxed. Here its cell has 48 Mg, 48 O, C and 2 F in all, on 1.41 nm², which makes 0.71 of the added species per nm².", "definition": "A binding energy is the energy that takes one electron out of that atom's core shell, with the other electrons relaxed and the nuclei held, as in the main line of an X-ray photoelectron spectrum (XPS). It counts from the clean face's vacuum level, with the substrate's own lines held where they are on the clean face, as spectra are aligned in practice. A measured spectrum counts from the sample's Fermi level, and so lies several eV lower, so it's the distances between the lines here, the substrate's included, that compare with one. A shift is this line less the other, so that a positive one is a higher binding energy. Its initial-state part is the change in the depth of the shell's Kohn–Sham level without a hole, and its final-state part is the rest, which is negative where the hole is better screened. Satellites, multiplets and vibrations are left out.", "method": "Plane-wave PAW DFT in VASP 6.6.1, in r²SCAN, HSE06 and PBEsol, all on that one structure, with a cutoff of 450 eV, real-space projectors, Gaussian smearing of 0.05 eV, the Γ point, and the Coulomb kernel cut off across the vacuum. The PAW files are Mg_GW, O, C and F. Each energy is the difference of two self-consistent total energies, with and without the hole (ΔSCF). The hole is spherical and has no spin, and the rest of the core is frozen. The runs have no spin. The electron leaves the slab. Our own classical correction turns the thin slab, with a hole in every cell, into a thick solid with one hole. It treats the hole as a charge in a layered dielectric (after Komsa and Pasquarello, Phys. Rev. Lett. 110, 095505, 2013), whose permittivity is the slab's own answer to a field in r²SCAN. With a hole the bands' fillings are held, with few or no empty bands, so VASP's warnings of too few bands and of their order are expected. The energy is minimised until a step gains under 3 meV, or for at most 16 steps (twice, if those still gain over 30), in PBEsol from the ground state's orbitals, and then in each other functional from the last one's. That aims at the state which grows out of the ground state, though where the hole pulls an empty level down, electrons can drift into it. Charges are Bader's, from critic2, and count the hole's own. They're only a rough guide to a shift, since a hole makes its atom's basin swell, and the border between two atoms of one element moves easily. So a species' gain of Bader electrons overstates what the hole draws from the slab, most of all where its atom is bonded to the surface. A bond here is a distance within about 0.4 Å of the sum of two covalent radii.", "scale": "The calculation gives only differences, so each functional is made to match one measured line of each element, which no shift depends on: F 1s at 694.31 eV in HF gas (as given by Beach, 1985); C 1s at 290.84 eV in CH4 gas (as given by Wang and Chong, 2025); Mg 2p3/2 at 49.5 eV from the Fermi level in magnesium (as given by the X-Ray Data Booklet), with HSE06 made to match r²SCAN on MgCp2 gas instead; O 1s at 539.9 eV in H2O gas (as given by Ozaki et al., 2016). ", "known_errors": "Our lab check was on OH, water and small molecules on oxides, half of them on TiO₂. r²SCAN missed 14 measured shifts between two lines of one element in one sample by 0.30 eV on average, or 11% of their mean size (HSE06 by 0.31 eV and PBEsol by 0.29 eV), and by 1.1 at most, and had the right sign in 14 of the 14 of 0.2 eV or more. It missed 4 distances between lines of unlike elements by 0.34 eV on average, or 0.16% (HSE06 by 0.26 eV and PBEsol by 0.53 eV), and by 0.5 at most. That met our own marks. It had no case like this one, with such a species on this sort of substrate, so these values' errors may be larger. The scale of Mg is set in a metallic crystal, and carries over to other materials less well. On such scales r²SCAN's binding energies of gases were off from measurements by -0.1 to +0.1 eV for Sn, -1.2 to -0.3 eV for Ti, -1.1 to -0.3 eV for Cr, +0.3 to +0.4 eV for Fe and +0.2 to +0.9 eV for Co (at most 0.3%), and no other element was tested. A distance between such a line and another element's has that error too, and shifts between like compounds should be surer. On the molecules by which we chose the PAW files, r²SCAN's shifts differed on average from those of all-electron PySCF, whose whole core relaxes, by 0.03 eV for F (3%; 8 molecules; 0.01 eV in the final-state part alone), 0.05 eV for C (1%; 10 molecules; 0.03 eV in the final-state part alone), 0.29 eV for Mg (12%; 4 molecules; 0.07 eV in the final-state part alone) and 0.03 eV for O (2%; 8 molecules; 0.05 eV in the final-state part alone). In tests on a few insulators and semiconductors, a line moved by 0.03 eV on average and 0.16 at most with the holes twice as far apart, at the same coverage (21 holes, in PBEsol); by 0.03 eV on average and 0.10 at most with a thicker slab (9 holes, in PBEsol); by 0.01 eV on average and 0.08 at most with a finer k-mesh (15 holes, in PBEsol); by 0.03 eV on average and 0.13 at most with a cutoff of 600 eV and exact projectors (9 holes, in r²SCAN). Between our thin slabs of one compound, the distance of the substrate's own lines from each other varies by up to about 0.4 eV (0.7 in SrTiO₃). No shift of a surface species from a free molecule was checked against measurements, and such a one also has the error of the face's vacuum level. The lines are for this coverage, and include the field of the species in the other cells. In three PBEsol tests outside metals, a quarter of the coverage moved a line by 0.14 to 0.37 eV, or 14 to 27% of the species' change to the vacuum level. A line also depends on its structure: bonds 0.02 Å shorter moved one molecule's Hf 4f by 0.22 eV.", "not_calculated": "The lines of 1 further sort of atom in or beside the species.", "substrate": {"about": "Its own lines are of a hole on one atom near the clean slab's middle, which is only 2 Å under its outermost atoms, moved by their initial-state shifts to the mean of that element's atoms there.", "binding_energy_eV": {"Mg 2p3/2": {"r²SCAN": 53.14, "HSE06": 53.14, "PBEsol": 53.01}, "O 1s": {"r²SCAN": 533.87, "HSE06": 533.69, "PBEsol": 534.04}}, "electronic_permittivity_in_the_slab's_middle_in_r²SCAN": 3.1, "change_of_the_vacuum_level_from_the_clean_face's_in_r²SCAN_eV": 0.68}, "lines": [{"line": "F 1s", "atom": "F1", "which_is": "F, bonded to 5 Mg of the surface", "atoms_like_it_with_itself": 1, "bond_lengths_ang": {"surface Mg": [2.06, 2.09, 2.18, 2.22, 2.37]}, "height_over_the_clean_face's_outermost_heavy_atom_ang": -0.1, "binding_energy_eV": {"r²SCAN": 690.25, "HSE06": 690.0, "PBEsol": 690.17}, "shifts": [{"from": "free CF2's F bonded to C", "eV": {"r²SCAN": -5.24, "HSE06": -5.46, "PBEsol": -5.35}, "initial-state_part_in_r²SCAN_eV": -3.33, "final-state_part_in_r²SCAN_eV": -1.91}], "in_r²SCAN": {"bader_charge_without_and_with_the_hole_e": [-0.92, -0.1], "species'_gain_of_bader_electrons_with_the_hole": 0.21, "correction_for_the_hole's_images_already_included_eV": 1.88}}, {"line": "C 1s", "atom": "C2", "which_is": "C, bonded to O and Mg of the surface", "atoms_like_it_with_itself": 1, "bond_lengths_ang": {"surface O": [1.13], "surface Mg": [2.35]}, "height_over_the_clean_face's_outermost_heavy_atom_ang": 2.4, "binding_energy_eV": {"r²SCAN": null, "HSE06": null, "PBEsol": null}}, {"line": "F 1s", "atom": "F3", "which_is": "F, bonded to Mg of the surface", "atoms_like_it_with_itself": 1, "bond_lengths_ang": {"surface Mg": [1.87]}, "height_over_the_clean_face's_outermost_heavy_atom_ang": 2.0, "binding_energy_eV": {"r²SCAN": 686.89, "HSE06": 686.72, "PBEsol": 687.01}, "shifts": [{"from": "free CF2's F bonded to C", "eV": {"r²SCAN": -8.6, "HSE06": -8.75, "PBEsol": -8.52}, "initial-state_part_in_r²SCAN_eV": -6.68, "final-state_part_in_r²SCAN_eV": -1.92}], "in_r²SCAN": {"bader_charge_without_and_with_the_hole_e": [-0.84, -0.01], "species'_gain_of_bader_electrons_with_the_hole": 0.2, "correction_for_the_hole's_images_already_included_eV": 2.14}}, {"line": "Mg 2p3/2", "atom": "Mg4", "which_is": "surface Mg bonded to 4 O, and to F and C of the species", "atoms_like_it_with_itself": 1, "bond_lengths_ang": {"O": [2.03, 2.09, 2.12, 2.16], "species F": [2.22], "species C": [2.35]}, "height_over_the_clean_face's_outermost_heavy_atom_ang": 0.1, "binding_energy_eV": {"r²SCAN": 54.13, "HSE06": 54.2, "PBEsol": 53.96}, "shifts": [{"from": "the substrate's own line", "eV": {"r²SCAN": 0.99, "HSE06": 1.05, "PBEsol": 0.95}, "initial-state_part_in_r²SCAN_eV": 0.69, "final-state_part_in_r²SCAN_eV": 0.3}], "in_r²SCAN": {"bader_charge_without_and_with_the_hole_e": [1.68, 2.28], "correction_for_the_hole's_images_already_included_eV": 1.92}}, {"line": "O 1s", "atom": "O5", "which_is": "surface O bonded to C of the species", "atoms_like_it_with_itself": 1, "bond_lengths_ang": {"species C": [1.13]}, "height_over_the_clean_face's_outermost_heavy_atom_ang": 3.5, "doubt": "Its energy was slow to settle, probably as electrons drifted into a level that the hole pulls down. So every functional's value may include some or all of that transfer, and a measured line may be split, or lie higher. ", "binding_energy_eV": {"r²SCAN": 538.97, "HSE06": 539.24, "PBEsol": 538.9}, "shifts": [{"from": "the substrate's own line", "eV": {"r²SCAN": 5.1, "HSE06": 5.54, "PBEsol": 4.86}, "initial-state_part_in_r²SCAN_eV": 4.14, "final-state_part_in_r²SCAN_eV": 0.96}], "in_r²SCAN": {"bader_charge_without_and_with_the_hole_e": [-1.15, -0.65], "correction_for_the_hole's_images_already_included_eV": 2.18}}, {"line": "Mg 2p3/2", "atom": "Mg6", "which_is": "surface Mg bonded to 4 O, and to 2 F of the species", "atoms_like_it_with_itself": 1, "bond_lengths_ang": {"O": [2.03, 2.14, 2.14, 2.35], "species F": [1.87, 2.37]}, "height_over_the_clean_face's_outermost_heavy_atom_ang": 0.2, "binding_energy_eV": {"r²SCAN": 53.61, "HSE06": 53.66, "PBEsol": 53.49}, "shifts": [{"from": "the substrate's own line", "eV": {"r²SCAN": 0.47, "HSE06": 0.52, "PBEsol": 0.49}, "initial-state_part_in_r²SCAN_eV": 0.06, "final-state_part_in_r²SCAN_eV": 0.41}], "in_r²SCAN": {"bader_charge_without_and_with_the_hole_e": [1.69, 2.3], "correction_for_the_hole's_images_already_included_eV": 1.93}}, {"line": "Mg 2p3/2", "atom": "Mg7", "which_is": "surface Mg bonded to 5 O, and to F of the species", "atoms_like_it_with_itself": 1, "bond_lengths_ang": {"O": [2.06, 2.06, 2.08, 2.09, 2.11], "species F": [2.06]}, "height_over_the_clean_face's_outermost_heavy_atom_ang": -2.2, "binding_energy_eV": {"r²SCAN": 53.46, "HSE06": 53.48, "PBEsol": 53.31}, "shifts": [{"from": "the substrate's own line", "eV": {"r²SCAN": 0.32, "HSE06": 0.33, "PBEsol": 0.3}, "initial-state_part_in_r²SCAN_eV": 0.26, "final-state_part_in_r²SCAN_eV": 0.06}], "in_r²SCAN": {"bader_charge_without_and_with_the_hole_e": [1.67, 2.29], "correction_for_the_hole's_images_already_included_eV": 1.75}}], "agreement_of_the_functionals": {"shifts_whose_sign_they_agree_on": 6, "shifts_whose_sign_they_disagree_on": 0, "their_mean_span": "0.22 eV, or 6% of the shifts' mean size"}, "clean_face's_top_atoms'_binding_energies_in_r²SCAN_eV": ["O bonded to 5 Mg, 0.0 Å deep: 533.71", "Mg bonded to 5 O, 0.0 Å deep: 53.87"], "structure": {"about": "In Å, with z along the outward normal. The atoms with lines are numbered, and the rest of the species and the slab's nearest atoms follow.", "cell_ang": [[11.866, 0.0, 0.0], [0.0, 11.866, 0.0], [0.0, 0.0, 18.0]], "atoms": ["F1 0.00 0.00 0.00", "C2 1.57 1.07 2.51", "F3 1.12 -1.13 2.09", "Mg4 1.66 1.46 0.19", "O5 1.70 1.07 3.63", "Mg6 1.67 -1.64 0.38", "Mg7 0.11 -0.08 -2.06", "O 3.08 2.92 0.12", "O 3.09 -3.07 0.13", "O 0.09 -0.07 -4.11", "O 1.56 -1.54 -1.97", "O 1.56 1.41 -1.96", "O -1.38 -1.54 -1.97", "Mg -1.47 1.49 0.07", "O 3.08 -0.06 0.10", "O -1.39 1.41 -1.99", "O 0.08 2.87 0.13", "O 0.07 -3.04 0.10", "Mg -1.43 -1.64 0.11", "O -2.83 -0.07 0.14", "Mg 1.58 -1.55 -4.07", "Mg 1.58 -4.53 0.09", "Mg 4.56 1.41 0.08", "Mg 4.55 -1.55 0.09", "Mg 1.58 1.41 -4.07", "Mg -1.39 -1.55 -4.07", "Mg -1.39 1.41 -4.07", "Mg 1.58 4.39 0.09", "Mg 3.05 -0.08 -1.96", "Mg 0.11 -3.03 -1.97", "Mg 3.06 2.89 -1.99"]}, "run_times": ["the ground state of a slab in VASP, in PBEsol and then r²SCAN and then HSE06, with its answer to a field (99 atoms): 565 s on 16 vCPUs (Intel Xeon).", "a core hole of a slab in VASP, in PBEsol and then r²SCAN and then HSE06, 7 runs (99 atoms): 245 to 481 s each on 16 vCPUs (AMD EPYC)."]}